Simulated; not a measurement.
{"formula": "ZnSn(SO4)2", "space_group": "R-3", "property": "spin–orbit splittings at the band edges", "method": {"name": "r²SCAN with spin–orbit coupling", "program": "dft", "known_error": "In our tests on 11 semiconductors with no atom heavier than tellurium, r²SCAN's split-off energies were typically 5% under the measured ones (in Carrier and Wei, arXiv:cond-mat/0403409), while its gaps are usually too narrow, and its spin splittings have had only one test against measurement (Sakano et al., arXiv:1205.3005)."}, "notes": ["The bands, and so the gap, were made self-consistent with spin–orbit coupling, with no atom moved.", "The crystal has an inversion, which with time reversal keeps every level twofold, so no band's spins are split.", "Coordinates of k are in the reciprocal axes of the conventional cell.", "The remaining notes are on the crystal's structure and ground state.", "The gap in r²SCAN is typically 20 to 30% too narrow, by our tests."], "structure": {"cell": {"a": 4.791, "c": 21.329}, "sites": [["Zn", "3a", 0, 0, 0], ["Sn", "3b", 0, 0, 0.5], ["S", "6c", 0, 0, 0.2534], ["O", "6c", 0, 0, 0.1835], ["O", "18f", 0.0079, 0.298, 0.7255]], "relaxed_in": "r²SCAN", "starting_structure": "a calculated one from the Alexandria database"}, "values": {"r²SCAN_gap_without_the_coupling_eV": 4.58, "r²SCAN_gap_with_the_coupling_eV": 4.5, "valence_top_at": "near k = (0.4, −0.09, 0.9)", "conduction_bottom_at": "zone-boundary point k = (0, 0, 1.5)", "valence_spin_splitting_meV": 0, "valence_spin_splitting_coefficient_α_eV_Å": 0, "conduction_spin_splitting_meV": 0, "conduction_spin_splitting_coefficient_α_eV_Å": 0}, "ground_state": {"method": "r²SCAN", "program": "dft", "energy_above_hull_meV_per_atom": 65, "magnetic_order": "none"}, "notes_on_the_results": {"notes": ["Without the coupling, the conduction edge at the zone-boundary point k = (0, 0, 1.5) has three levels within 1.16 eV. With it, the second pair of levels there lies 1.07 eV higher than the first, and the third 1.44 eV higher. The closest fit to one threefold level has a split-off energy of 618 meV. That doesn't count as a value, since levels so far apart may be unrelated, and fit by chance.", "Without the coupling, the valence edge isn't a threefold level that lies clear of the other bands, so it gets no split-off energy."]}, "run_times": {"this_property": ["r²SCAN+SOC single point with band energies (12 atoms, 81 k-points, with a search for the band edges over many further k-points): 10 s on 16 vCPUs (AMD EPYC)."]}}